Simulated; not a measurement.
{"material": "rutile TiO₂ with 3 Ga for Ti and 1 interstitial Ga in 16 formula units, in the lowest arrangement found, stress-free", "wanted": "its energy against competing phases", "series": ["rutile TiO₂ with 3 M for Ti and 1 interstitial M in 16 formula units, in the lowest arrangement found, stress-free: M changes", "rutile TiO₂ with n times 3 Ga for Ti and 1 interstitial Ga, in the lowest arrangement found, stress-free: the share changes"], "method": "Plane-wave PAW DFT in VASP 6.6.1 (a patched build, r10), at 0 K and without spin, in a neutral periodic cell, Ti₁₃Ga₄O₃₂. It has a cutoff of 600 eV, mostly the GW potentials, a correction for Pulay stress, and 8 k-points, moved a quarter of a step off Γ. The learned potential PET-MAD relaxed all 147 distinct arrangements of the added and missing atoms. It then searched for distortions from 222 shaken starts, and PBEsol relaxed its lowest 6 minima and went on from the lowest. The arrangements had two searches, of which the second and longer favoured symmetric ones, and replaced the first only if PBEsol put it 3 meV per formula unit lower. As the cell repeats, its added Ga atoms form endless rows of sites under 4.7 Å apart. Each functional relaxed the atoms and the lattice itself, and went on downhill wherever a vibration at Γ was unstable, alone or with a strain, whose stiffness was taken from the learned potential. So only distortions with this cell's period were tried. Each other phase has its own search and relaxations, in a cell and on a k-mesh of its own. HSE06's energies are for the r²SCAN+rVV10 structures, as PBEsol's on a fine k-mesh plus the hybrid's change from it on a coarse one.", "definitions": "A formula unit is that of the undoped host, TiO₂, with its share of any added or missing atoms. Energies have no zero-point or thermal part, and no surfaces. A cell's framework is the bonds of the cations on Ti's sites, up to 1.3 times each one's mean length. The cell counts as its phase while it keeps most of the ideal framework's bonds, gains few others, and keeps roughly its shape, so it may be tilted, distorted, or rebuilt around a dopant. Coordinations are Hoppe's effective ones.", "known_errors": ["Against measurements, where the first method is judged by marks that were set beforehand.", "The enthalpy from undoped rutile to anatase, brookite and α-PbO₂-type TiO₂, in r²SCAN+rVV10, PBEsol, the LDA and HSE06: 3 changes are off by 169%, 287%, 240% and 305% of their mean size (mark 50%); the sign is right in 0, 0, 0 and 0 of 3 (mark 100%). That misses.", "Every method here puts undoped anatase, brookite and α-PbO₂-type TiO₂ below rutile, though all three are measured to lie above it.", "In four cases, finer k-meshes moved these energies by up to 1.5 meV per formula unit (6% of that difference), and HSE06's by up to 4 meV (1% of that one).", "A doped cell is one arrangement, and not an average over them. So the arrangement, and the cell's shape, can decide the sign of a change, and of a trend with the share.", "The learned potential slightly favours polar forms. Of the first 135 cells that were searched again from another seed, two ended lower, by 1 and 4 meV per formula unit. "], "the anatase phase's energy over the rutile one's, in meV per formula unit": {"r²SCAN+rVV10": 48.1, "PBEsol": -2.6, "LDA": 20.1, "HSE06": -30.0, "methods_agree_on_the_sign": "no"}, "changes": {"from": "rutile TiO₂, stress-free", "the anatase phase's energy over the rutile one's, in meV per formula unit": {"r²SCAN+rVV10": 52.4, "PBEsol": 60.2, "LDA": 54.7, "HSE06": 61.3, "methods_agree_on_the_sign": "yes"}}, "each_phase_in_r²SCAN+rVV10": {"rutile": {"space_group": "P1", "a_b_c_A": [4.696, 4.598, 2.941], "volume_per_formula_unit_A3": 31.75, "mean_bond_A_and_coordination": {"Ga": [1.97, 5.9], "Ti": [1.929, 5.3]}, "framework's_bonds": {"ideal": 96, "lost": 0, "new": 0}, "largest_shift_from_an_ideal_site_A": 0.41, "HSE06_gap_eV": 3.84}, "anatase": {"space_group": "P1", "a_b_c_A": [3.807, 3.823, 9.452], "volume_per_formula_unit_A3": 34.38, "mean_bond_A_and_coordination": {"Ti": [1.945, 5.8], "Ga": [1.948, 5.6]}, "framework's_bonds": {"ideal": 96, "lost": 0, "new": 0}, "largest_shift_from_an_ideal_site_A": 0.49, "HSE06_gap_eV": 3.49}}, "run_times": ["a search with the learned potential PET-MAD, 2 runs (49 atoms): 337 to 338 s each on 16 vCPUs (AMD EPYC).", "a search with the learned potential PET-MAD, 2 runs (49 atoms): 261 to 356 s each on 32 vCPUs (AMD EPYC, Intel Xeon).", "PBEsol relaxation in VASP, 14 runs (49 atoms): 362 to 805 s each on 32 vCPUs (AMD EPYC).", "PBEsol forces on displaced atoms in VASP, 36 runs (49 atoms): 1,217 to 3,610 s each on 32 vCPUs (AMD EPYC, Intel Xeon).", "r²SCAN+rVV10 relaxation in VASP, 4 runs (49 atoms): 1,105 to 3,880 s each on 32 vCPUs (AMD EPYC, Intel Xeon).", "PBEsol permittivity and Born charges by perturbation theory in VASP, 3 runs (49 atoms): 1,479 to 2,336 s each on 32 vCPUs (AMD EPYC).", "r²SCAN+rVV10 forces on displaced atoms in VASP, 19 runs (49 atoms): 952 to 2,902 s each on 32 vCPUs (AMD EPYC, Intel Xeon).", "r²SCAN+rVV10 forces on a crystal that slides across the grid in VASP, 11 runs (49 atoms): 2,594 to 4,638 s each on 16 vCPUs (AMD EPYC, Intel Xeon).", "r²SCAN+rVV10 relaxation under constant forces in VASP, 2 runs (49 atoms): 1,834 to 2,535 s each on 32 vCPUs (Intel Xeon).", "r²SCAN+rVV10 levels on a fine mesh in VASP (49 atoms): 1,480 s on 32 vCPUs (AMD EPYC).", "PBEsol relaxation under constant forces in VASP, 2 runs (49 atoms): 359 to 689 s each on 32 vCPUs (AMD EPYC, Intel Xeon).", "PBEsol levels on a fine mesh in VASP, 3 runs (49 atoms): 776 to 877 s each on 32 vCPUs (AMD EPYC).", "LDA relaxation in VASP, 2 runs (49 atoms): 374 to 641 s each on 32 vCPUs (AMD EPYC, Intel Xeon).", "LDA forces on displaced atoms in VASP, 8 runs (49 atoms): 172 to 2,592 s each on 32 vCPUs (AMD EPYC, Intel Xeon).", "LDA permittivity and Born charges by perturbation theory in VASP (49 atoms): 4,796 s on 32 vCPUs (AMD EPYC).", "LDA relaxation under constant forces in VASP, 2 runs (49 atoms): 484 to 521 s each on 32 vCPUs (AMD EPYC).", "LDA levels on a fine mesh in VASP (49 atoms): 969 s on 32 vCPUs (AMD EPYC).", "HSE06 single point in VASP, 2 runs (49 atoms): 1,236 to 2,156 s each on 32 vCPUs (AMD EPYC, Intel Xeon).", "dielectric-dependent hybrid single point in VASP (49 atoms): 1,943 s on 32 vCPUs (AMD EPYC)."]}